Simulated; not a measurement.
{"material": "ZrO2, as a (011) film at +1% biaxial strain", "series": ["ZrO2, in a cell of 32 formula units, as a film at +1% strain: the film's plane changes", "Fluorite oxides, in a cell of 32 formula units, as a (011) film at +1% strain: the host changes", "ZrO2, in a cell of 32 formula units, as a (011) film: the strain changes"], "method": "Plane-wave PAW DFT in our DFT code, with static nuclei, in a neutral periodic cell of 32 formula units, Zr32O64. Structures were searched with the learned potential PET-MAD, which also proposed the steps, and relaxed on r²SCAN+rVV10's forces at the k-point (¼, ¼, ¼). Values in r²SCAN, PBEsol and LDA are each relaxed again in that functional, on its own lattice, and HSE06's are single points on the r²SCAN+rVV10 structures. Energies, gaps and charges are taken on four k-points that include Γ, after a search for lower electronic states, which also tries spin in the main method, and in the others if the gap is narrow. A gap is between the last filled and the first empty level there, a defect's included. The smooth cutoff is centred at 570 eV, or 510 eV in HSE06. The film is a bulk cell with no surfaces, whose plane is held at this strain from the same composition's stress-free polar phase (positive is tensile). It can stretch and shear out of that plane. The polar phase's long axis is a, its polar and spacer layers alternate along b, and its polar axis is c. Space groups are those of the pure oxides. Each phase was tested for a plateau by relaxing its atoms further, towards 0.001 eV/Å, and then its cell if they moved, and any fall of over 0.5 meV per formula unit was kept. Coordinations are Hoppe's effective ones, with their weighted bond lengths. Each rival phase is clamped to the same plane, in the lowest of the orientations that fit it best. The polar phase has the film's named orientation, and is listed again in its own lowest one, which is the fair match for its rivals. Lattices are in the first one's axes. For the monoclinic phase, a second search over more orientations found a form that is 14.6 meV per formula unit lower in r²SCAN+rVV10. Each other functional tried both forms, and has its lower one, which is the second search's in PBEsol and LDA. For the other phases the other methods keep the main one's orientations, which needn't be their lowest, as the functionals differ in how far they favour a denser one. A phase that wasn't found may last in an orientation that fits less well. Two cells' levels are lined up by the mean electrostatic potential at their O atoms. There is no vibrational, surface or interface energy.", "known_errors": ["The checks against measurements give mean differences, for r²SCAN+rVV10 unless another method is named. Our marks were set beforehand. A value's is in brackets, and changes between compositions or stresses have to be within 50% of their size, with 80% going the right way.", "The polar phase's lattice constants, against measured ones of HfO2 with Ce, Y or Zr and of ZrO2: 0.6% off on 16 values (mark 1%). This met our marks.", "The HSE06 gap, against a film of Hf0.5Zr0.5O2: 6% too high on 1 value (mark 10%). This met our marks.", "The tetragonal phase's energy over the monoclinic's at 0 K, against the heats of that change in hot HfO2 and ZrO2: 28% too high on 2 values (mark 30%); the change is 98% off. This missed our marks.", "Whether the dopants with which one lab found a high remanent polarisation (Y, La, Sr, Ba, Nd, Sm and Er) favour polar over monoclinic HfO2, at 6.25%, more than those with a low one (Al, Ga, In, Mg, Co and Ni): 42 of 42 pairs go the right way. This met our marks. The order within either group wasn't tested.", "Which way HfO2's phases move with more Y, Sr, Ba, Mg or Ce, against experiment: 5 of 6 go the right way. This met our marks. The wrong one is Mg's.", "Other dopants weren't checked, nor the effects of vacancies or strain.", "VASP's r²SCAN+rVV10 differs by 6% on 23 energies (of 36 meV per formula unit on average).", "In undoped crystals, on 33 energies (of 47 meV per formula unit on average), the differences from the RPA are 6% for r²SCAN+rVV10, 33% for r²SCAN, 13% for PBEsol, 35% for LDA and 50% for HSE06.", "A doped cell's stress-free phases are searched twice, the second time harder. So a lower form may remain.", "Another quasi-random arrangement of the dopants changed 84 energies between phases by 24% on average, and 28 meV per formula unit at most."], "doubts": ["Some of these results are doubtful; see the notes after them."], "energy_over_the_polar_phase_meV_per_formula_unit": {"monoclinic (P2₁/c)": {"r²SCAN+rVV10": 58.9, "r²SCAN": 59.7, "PBEsol": 54.8, "LDA": 55.6, "HSE06": 55.5, "methods_agree_on_the_sign": "yes"}, "antipolar orthorhombic (Pbca)": {"r²SCAN+rVV10": -8.5, "r²SCAN": -3.4, "PBEsol": -6.7, "LDA": -9.8, "HSE06": 0.0, "methods_agree_on_the_sign": "too close to tell"}, "tetragonal (P4₂/nmc)": {"r²SCAN+rVV10": 38.0, "r²SCAN": 38.5, "PBEsol": 39.4, "LDA": 33.6, "HSE06": 42.1, "methods_agree_on_the_sign": "yes"}, "best-oriented polar": {"r²SCAN+rVV10": 0.0, "r²SCAN": 0.0, "PBEsol": 0.0, "LDA": 0.0, "HSE06": 0.0, "methods_agree_on_the_sign": "too close to tell"}}, "lowest_of_these": {"r²SCAN+rVV10": "antipolar", "r²SCAN": "antipolar", "PBEsol": "antipolar", "LDA": "antipolar", "HSE06": "polar or antipolar or best-oriented polar (within 2 meV)"}, "changes": {"from": "ZrO2, as a (011) film at 0% biaxial strain", "the monoclinic (P2₁/c) phase's energy over that of the polar phase in the film's named orientation, in meV per formula unit": {"r²SCAN+rVV10": -6.4, "r²SCAN": 10.3, "PBEsol": 3.3, "LDA": -15.7, "HSE06": 15.6, "methods_agree_on_the_sign": "no"}, "the antipolar orthorhombic (Pbca) phase's energy over that of the polar phase in the film's named orientation, in meV per formula unit": {"r²SCAN+rVV10": 4.9, "r²SCAN": 5.9, "PBEsol": 4.1, "LDA": 3.1, "HSE06": 6.5, "methods_agree_on_the_sign": "yes"}, "the tetragonal (P4₂/nmc) phase's energy over that of the polar phase in the film's named orientation, in meV per formula unit": {"r²SCAN+rVV10": 5.9, "r²SCAN": 4.4, "PBEsol": 6.7, "LDA": 10.9, "HSE06": 5.2, "methods_agree_on_the_sign": "yes"}, "the best-oriented polar phase's energy over that of the polar phase in the film's named orientation, in meV per formula unit": {"r²SCAN+rVV10": 0.0, "r²SCAN": 0.0, "PBEsol": 0.0, "LDA": 0.0, "HSE06": 0.0, "methods_agree_on_the_sign": "too close to tell"}, "the polar phase's gap, in eV": {"r²SCAN+rVV10": -0.03, "r²SCAN": -0.02, "PBEsol": -0.03, "LDA": -0.04, "HSE06": -0.03, "methods_agree_on_the_sign": "too close to tell"}, "the polar phase's last filled and first empty levels, in eV": {"HSE06": [-0.02, -0.05]}}, "phases": {"polar orthorhombic (Pca2₁)": {"search": "PET-MAD relaxed 1 start, of which 1 kept this phase, and r²SCAN+rVV10 refined 1.", "r²SCAN+rVV10": {"a_b_c_A": [5.323, 5.062, 5.091], "angles_deg": [91.0, 90.0, 90.0], "volume_per_cation_site_A3": 34.29, "by_element": {"Zr": {"coordination": 6.7, "bond_A": 2.151, "bader_charge_e": 2.69}, "O": {"coordination": 3.4, "bond_A": 2.15, "bader_charge_e": -1.35}}, "mean_anion_shifts_from_fluorite_A": {"tetragonal_along_a": 0.366, "polar_along_c": 0.279, "antipolar_along_c": 0.276}, "mean_stress_in_the_plane_GPa": 3.4}, "r²SCAN": {"a_b_c_A": [5.339, 5.073, 5.106], "angles_deg": [91.0, 90.0, 90.0]}, "PBEsol": {"a_b_c_A": [5.309, 5.051, 5.078], "angles_deg": [91.1, 90.0, 90.0]}, "LDA": {"a_b_c_A": [5.266, 5.015, 5.037], "angles_deg": [91.1, 90.0, 90.0]}, "gap_eV": {"r²SCAN+rVV10": 4.37, "r²SCAN": 4.38, "PBEsol": 3.84, "LDA": 3.86, "HSE06": 5.49}}, "monoclinic (P2₁/c)": {"search": "PET-MAD relaxed 20 starts, of which 20 kept this phase, and r²SCAN+rVV10 refined 11.", "r²SCAN+rVV10": {"a_b_c_A": [5.323, 4.949, 5.02], "angles_deg": [93.2, 90.0, 90.0], "volume_per_cation_site_A3": 33.01, "by_element": {"Zr": {"coordination": 6.6, "bond_A": 2.133, "bader_charge_e": 2.68}, "O": {"coordination": 3.3, "bond_A": 2.128, "bader_charge_e": -1.34}}, "mean_stress_in_the_plane_GPa": -5.8}, "r²SCAN": {"a_b_c_A": [5.339, 5.037, 5.264], "angles_deg": [89.6, 94.3, 94.5]}, "PBEsol": {"a_b_c_A": [5.309, 4.931, 5.014], "angles_deg": [93.2, 90.0, 90.0]}, "LDA": {"a_b_c_A": [5.266, 4.91, 4.958], "angles_deg": [93.3, 90.0, 90.0]}, "gap_eV": {"r²SCAN+rVV10": 4.49, "r²SCAN": 4.31, "PBEsol": 3.91, "LDA": 3.95, "HSE06": 5.34}, "last_filled_and_first_empty_levels'_shifts_from_the_polar_phase_eV": {"HSE06": [-0.12, -0.26]}}, "antipolar orthorhombic (Pbca)": {"search": "PET-MAD relaxed 2 starts, of which 2 kept this phase, and r²SCAN+rVV10 refined 2.", "r²SCAN+rVV10": {"a_b_c_A": [5.323, 5.033, 5.094], "angles_deg": [91.3, 90.0, 90.0], "volume_per_cation_site_A3": 34.11, "by_element": {"Zr": {"coordination": 6.8, "bond_A": 2.159, "bader_charge_e": 2.69}, "O": {"coordination": 3.4, "bond_A": 2.157, "bader_charge_e": -1.35}}, "mean_stress_in_the_plane_GPa": 4.8}, "r²SCAN": {"a_b_c_A": [5.339, 5.044, 5.107], "angles_deg": [91.4, 90.0, 90.0]}, "PBEsol": {"a_b_c_A": [5.309, 5.023, 5.081], "angles_deg": [91.4, 90.0, 90.0]}, "LDA": {"a_b_c_A": [5.266, 4.989, 5.041], "angles_deg": [91.3, 90.0, 90.0]}, "gap_eV": {"r²SCAN+rVV10": 4.31, "r²SCAN": 4.29, "PBEsol": 3.77, "LDA": 3.81, "HSE06": 5.43}, "last_filled_and_first_empty_levels'_shifts_from_the_polar_phase_eV": {"HSE06": [-0.11, -0.16]}}, "tetragonal (P4₂/nmc)": {"search": "PET-MAD relaxed 1 start, of which 1 kept this phase, and r²SCAN+rVV10 refined 1.", "r²SCAN+rVV10": {"a_b_c_A": [5.323, 5.08, 5.08], "angles_deg": [91.0, 90.0, 90.0], "volume_per_cation_site_A3": 34.34, "by_element": {"Zr": {"coordination": 6.2, "bond_A": 2.143, "bader_charge_e": 2.69}, "O": {"coordination": 3.1, "bond_A": 2.143, "bader_charge_e": -1.35}}, "mean_stress_in_the_plane_GPa": 4.3}, "r²SCAN": {"a_b_c_A": [5.339, 5.092, 5.092], "angles_deg": [91.0, 90.0, 90.0]}, "PBEsol": {"a_b_c_A": [5.309, 5.067, 5.067], "angles_deg": [91.0, 90.0, 90.0]}, "LDA": {"a_b_c_A": [5.266, 5.026, 5.027], "angles_deg": [91.1, 90.0, 90.0]}, "gap_eV": {"r²SCAN+rVV10": 4.63, "r²SCAN": 4.64, "PBEsol": 4.06, "LDA": 4.06, "HSE06": 5.72}, "last_filled_and_first_empty_levels'_shifts_from_the_polar_phase_eV": {"HSE06": [-0.13, 0.11]}}, "best-oriented polar": {"search": "PET-MAD relaxed 2 starts, of which 2 kept this phase, and r²SCAN+rVV10 refined 2.", "r²SCAN+rVV10": {"a_b_c_A": [5.323, 5.062, 5.091], "angles_deg": [91.0, 90.0, 90.0], "volume_per_cation_site_A3": 34.29, "by_element": {"Zr": {"coordination": 6.7, "bond_A": 2.151, "bader_charge_e": 2.69}, "O": {"coordination": 3.4, "bond_A": 2.15, "bader_charge_e": -1.35}}, "mean_stress_in_the_plane_GPa": 3.4}, "r²SCAN": {"a_b_c_A": [5.339, 5.073, 5.106], "angles_deg": [91.0, 90.0, 90.0]}, "PBEsol": {"a_b_c_A": [5.309, 5.051, 5.078], "angles_deg": [91.1, 90.0, 90.0]}, "LDA": {"a_b_c_A": [5.266, 5.015, 5.037], "angles_deg": [91.1, 90.0, 90.0]}, "gap_eV": {"r²SCAN+rVV10": 4.37, "r²SCAN": 4.38, "PBEsol": 3.84, "LDA": 3.86, "HSE06": 5.49}, "last_filled_and_first_empty_levels'_shifts_from_the_polar_phase_eV": {"HSE06": [0.0, 0.0]}}, "non-polar orthorhombic (Pbcn)": {"not_found": "It wasn't found without stress, so it wasn't tried as a film."}}, "r²SCAN+rVV10_structure_of_the_polar_phase": {"cell_A": [[10.647, 0.0, 0.0], [0.0, 10.124, -0.085], [0.0, -0.099, 10.182]], "fractional_positions": {"Zr": "0.0158 0.0083 0.9996; 0.0158 0.0083 0.4996; 0.9850 0.2417 0.2504; 0.9850 0.2417 0.7504; 0.0158 0.5083 0.9996; 0.0158 0.5083 0.4996; 0.9850 0.7417 0.2504; 0.9850 0.7417 0.7504; 0.2341 0.0083 0.2496; 0.2341 0.0083 0.7496; 0.2651 0.2417 0.0004; 0.2651 0.2417 0.5004; 0.2341 0.5083 0.2496; 0.2341 0.5083 0.7496; 0.2651 0.7417 0.0004; 0.2651 0.7417 0.5004; 0.5158 0.0083 0.9996; 0.5158 0.0083 0.4996; 0.4850 0.2417 0.2504; 0.4850 0.2417 0.7504; 0.5158 0.5083 0.9996; 0.5158 0.5083 0.4996; 0.4850 0.7417 0.2504; 0.4850 0.7417 0.7504; 0.7341 0.0083 0.2496; 0.7341 0.0083 0.7496; 0.7651 0.2417 0.0004; 0.7651 0.2417 0.5004; 0.7341 0.5083 0.2496; 0.7341 0.5083 0.7496; 0.7651 0.7417 0.0004; 0.7651 0.7417 0.5004", "O": "0.1360 0.1425 0.1255; 0.1140 0.1425 0.3755; 0.1360 0.1426 0.6255; 0.1140 0.1425 0.8755; 0.0666 0.4082 0.1789; 0.1833 0.4082 0.4290; 0.0666 0.4082 0.6789; 0.1833 0.4082 0.9289; 0.1360 0.6425 0.1255; 0.1140 0.6425 0.3755; 0.1360 0.6426 0.6255; 0.1140 0.6425 0.8755; 0.0666 0.9082 0.1789; 0.1833 0.9082 0.4290; 0.0666 0.9082 0.6789; 0.1833 0.9082 0.9289; 0.3856 0.1062 0.1251; 0.3644 0.1062 0.3751; 0.3856 0.1062 0.6251; 0.3644 0.1062 0.8751; 0.3174 0.3405 0.1801; 0.4326 0.3405 0.4300; 0.3174 0.3405 0.6801; 0.4326 0.3405 0.9300; 0.3856 0.6062 0.1251; 0.3644 0.6062 0.3751; 0.3856 0.6062 0.6251; 0.3644 0.6062 0.8751; 0.3174 0.8405 0.1801; 0.4326 0.8405 0.4300; 0.3174 0.8405 0.6801; 0.4327 0.8405 0.9300; 0.6360 0.1425 0.1255; 0.6140 0.1425 0.3755; 0.6360 0.1425 0.6255; 0.6140 0.1425 0.8755; 0.5666 0.4082 0.1789; 0.6833 0.4082 0.4290; 0.5666 0.4082 0.6789; 0.6833 0.4082 0.9289; 0.6360 0.6425 0.1255; 0.6140 0.6425 0.3755; 0.6360 0.6425 0.6255; 0.6140 0.6425 0.8755; 0.5666 0.9082 0.1789; 0.6833 0.9082 0.4290; 0.5666 0.9082 0.6789; 0.6833 0.9082 0.9290; 0.8856 0.1062 0.1251; 0.8644 0.1062 0.3751; 0.8856 0.1062 0.6251; 0.8644 0.1062 0.8751; 0.8174 0.3405 0.1801; 0.9327 0.3405 0.4300; 0.8174 0.3405 0.6801; 0.9326 0.3405 0.9300; 0.8856 0.6062 0.1251; 0.8644 0.6062 0.3751; 0.8856 0.6062 0.6251; 0.8644 0.6062 0.8751; 0.8174 0.8405 0.1801; 0.9326 0.8405 0.4300; 0.8174 0.8405 0.6801; 0.9327 0.8405 0.9300"}}, "notes_on_the_results": {"doubts": ["The cell that is listed as the monoclinic phase is strongly distorted, and lies 25% of the way to another variant of itself."]}, "run_times": ["one phase's search with PET-MAD, and its r²SCAN+rVV10 relaxations in our DFT code, 5 runs (96 atoms): 53 to 155 s each on 4 vCPUs (AMD EPYC).", "tighter r²SCAN+rVV10 relaxations of the phases in our DFT code, 7 runs (96 atoms): 42 to 68 s each on 8 vCPUs (AMD EPYC, AMD EPYC 9755).", "one phase's r²SCAN+rVV10 relaxations in our DFT code as a clamped film, with starts and steps from PET-MAD, 6 runs (96 atoms): 55 to 442 s each on 8 vCPUs (AMD EPYC, AMD EPYC 9755, Intel Xeon).", "r²SCAN+rVV10 single points in our DFT code, with a search for lower electronic states and Bader charges (96 atoms): 931 s on 8 vCPUs (AMD EPYC).", "the phases, bands and saddle relaxed again in r²SCAN, in our DFT code, with steps from PET-MAD, 2 runs (96 atoms): 71 to 2,217 s each on 8 vCPUs (AMD EPYC, AMD EPYC 9755).", "tighter r²SCAN relaxations of the phases in our DFT code, 2 runs (96 atoms): 38 to 242 s each on 8 vCPUs (AMD EPYC, AMD EPYC 9755).", "r²SCAN single points in our DFT code, with a search for lower electronic states (96 atoms): 594 s on 8 vCPUs (AMD EPYC 9755).", "the phases, bands and saddle relaxed again in PBEsol, in our DFT code, with steps from PET-MAD, 2 runs (96 atoms): 51 to 1,077 s each on 8 vCPUs (AMD EPYC, AMD EPYC 9755).", "tighter PBEsol relaxations of the phases in our DFT code, 2 runs (96 atoms): 26 to 197 s each on 8 vCPUs (AMD EPYC, AMD EPYC 9755).", "PBEsol single points in our DFT code, with a search for lower electronic states (96 atoms): 94 s on 8 vCPUs (AMD EPYC).", "the phases, bands and saddle relaxed again in LDA, in our DFT code, with steps from PET-MAD, 2 runs (96 atoms): 62 to 1,027 s each on 8 vCPUs (AMD EPYC, AMD EPYC 9755).", "tighter LDA relaxations of the phases in our DFT code, 2 runs (96 atoms): 26 to 142 s each on 8 vCPUs (AMD EPYC, AMD EPYC 9755).", "LDA single points in our DFT code, with a search for lower electronic states (96 atoms): 89 s on 8 vCPUs (AMD EPYC).", "HSE06 single points in our DFT code, with a search for lower electronic states, 2 runs (96 atoms): 55 to 61 s each on one H100."]}